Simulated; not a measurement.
{"formula": "Ba3Ho4O9", "space_group": "R32", "property": "piezoelectric response", "method": {"name": "r²SCAN, from the Berry phases and stresses of strained cells, the Born charges and the vibrations at Γ, at 0 K", "program": "our DFT code", "known_error": "In our tests of r²SCAN on three crystals like wurtzite, d₃₃ was 2 to 20% from the measured one, and a soft crystal's coefficients, or those whose electrons' and atoms' parts largely cancel, can be much further off; none of those tests used our PAW files with 4f in the core."}, "notes": ["The coefficients are the independent ones of one domain, in Voigt's notation, with x along a and y in the plane of a and b. e is for a held strain, and d for a free crystal. Both change sign in the inverted crystal.", "The remaining notes are on the crystal's structure and ground state.", "Ho is calculated as trivalent, with its 4f electrons held in the core, so their moment and levels are left out. Its PAW file is pslibrary's, regenerated with an added f projector that was set by agreement with VASP.", "The gap in r²SCAN is usually too narrow, but the 4f levels that are left out, above all Pr's and Tb's, can really lie inside a wide gap, and make the real one narrower still."], "caution": "Some of these results are doubtful; see the notes after them.", "values": {"largest_longitudinal_e_C_per_m2": 0.05, "largest_longitudinal_d_pC_per_N": 0.3, "largest_shear_d_pC_per_N": 4.3, "size_of_hydrostatic_d_pC_per_N": 0.0, "largest_longitudinal_g_mV_m_per_N": 1.6, "largest_thickness_coupling_k2_percent": 0.0, "largest_shear_thickness_coupling_k2_percent": 0.1, "largest_clamped_film_e31f_C_per_m2": 0.23, "largest_harvesting_figure_GPa": 0.3, "e_C_per_m2": {"e11": -0.05, "e14": 0.18}, "d_pC_per_N": {"d11": -0.3, "d14": 4.3}, "elastic_constants_GPa": {"C11": 199, "C12": 88.4, "C13": 60.2, "C33": 221, "C44": 42.5, "C14": -5.1}}, "structure": {"cell": {"a": 6.066, "c": 25.263}, "sites": [["Ba", "3a", 0, 0, 0], ["Ba", "6c", 0, 0, 0.4174], ["Ho", "6c", 0, 0, 0.1568], ["Ho", "6c", 0, 0, 0.2819], ["O", "9d", 0.4393, 0, 0], ["O", "18f", 0.0135, 0.5643, 0.4438]], "relaxed_in": "r²SCAN", "starting_structure": "a calculated one from the Materials Project"}, "ground_state": {"method": "r²SCAN", "program": "our DFT code", "energy_above_hull_meV_per_atom": 24, "magnetic_order_without_4f_moments": "none"}, "notes_on_the_results": {"notes": ["The longitudinal e is largest in size along a, at −0.05 C/m². Of that, +0.10 comes from the electrons with the atoms held, and −0.15 from the atoms' shifts, to which the vibration at 105 cm⁻¹ (85% Ba, by kinetic energy) gives −0.25.", "A plate's most nearly longitudinal thickness vibration has a coupling k² of under 0.1%, however the plate is cut. A shear thickness vibration's k² is up to 0.1%, with the normal along (x, y, z) = (0.00, −0.93, 0.37). Its motion is along (x, y, z) = (1.00, 0.00, 0.00), with an e of 0.11 C/m² in size and a stiffness at zero field of 57.0 GPa.", "In a film that its substrate holds in the plane, the transverse coefficient e₃₁,f, which is the charge on its faces for a stretch in the plane, is up to 0.23 C/m² in size, with the film's normal along a. With that normal, e₃₁,f is +0.23 C/m² for a stretch along (x, y, z) = (0.00, 0.76, 0.65), against −0.14 for one across that. Of the +0.23, −0.09 comes from the electrons with the atoms held, and +0.32 from the atoms' shifts, which follow the vibration at 75 cm⁻¹ (41% Ba, 37% Ho and 22% O, by kinetic energy). The harvesting figure e₃₁,f²/ε is up to 0.30 GPa, with the normal along a.", "In size, the largest longitudinal d is 0.3 pC/N, along a. The largest voltage coefficient g of a plate with electrodes on its faces, which is d over the free crystal's permittivity, both along its normal, is 1.6 mV m/N, along a. The largest shear coefficient of any cut is 4.3 pC/N in size, with the field along (x, y, z) = (0.00, 1.00, 0.07), and the shear in the plane normal to the field. The crystal isn't polar, so an equal pressure on all sides gives no polarisation.", "The lowest vibration at Γ, at 18 cm⁻¹, is too near zero to tell whether the crystal would distort.", "The remaining notes are on the crystal's structure and ground state.", "The crystal's relaxation began in space group R3 with 16 atoms in the primitive cell, and ended within 0.03 Å of the higher symmetry of space group R32.", "The crystal lies 24 meV per atom above another structure of this formula, one from our own calculations in space group R-3c."]}, "run_times": {"this_property": ["Our DFT code, r²SCAN DFPT Γ-point phonons, permittivity and Born charges with their ground state (16 atoms, 49 k-points, 64-point k-mesh for the field's response in a reduced basis): 8.9 min on 16 vCPUs (AMD EPYC).", "Our DFT code, r²SCAN single point with Berry-phase polarisation, 5 runs (16 atoms, 4×4×4 k-mesh): 17 to 53 s each on 4 vCPUs (Intel Xeon), summing to 2.9 min.", "Together these used 2.6 vCPU-hours."]}}